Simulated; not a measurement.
{"material": "PtSi on GaSb(110)", "family": "semiconductors under one contact", "design": {"semiconductor": "GaSb", "face": "(110)", "contact": "PtSi"}, "name": "PtSi on GaSb(110)", "semiconductor": "GaSb", "semiconductor_face": "(110)", "contact": "PtSi", "contact_structure": "MnP type", "contact_space_group": "Pnma", "spin": "none, so any magnetic order is left out", "terminating_element": null, "segregated_element": null, "method": "Periodic cells of alternating semiconductor and contact, each with two interfaces and its own orientation of the contact, which takes the strain. The learned potential PET-MAD chose each cell's endings and arrangement. Our DFT code then relaxed all but the semiconductor's middle in r²SCAN (PAW, 480 eV). A barrier joins r²SCAN's Fermi level to the bulk's HSE06 band edges through the electrostatic potential in that middle, with spin–orbit coupling in the valence edge. It and the interface energy are means of the cell's two interfaces. The interface energy is against the bulk semiconductor and the strained contact, whose strain energy is the learned potential's, at the chemical potentials given, which are in the middle of any range that is left free, and against the pure element for any added atoms. That with no reservoir has each cell at the potentials that favour it least, of those that the two crystals allow. A relaxation has settled once its forces are under 0.12 eV/Å and the next step promises under 0.03 eV, or once they are under 0.35 eV/Å and two steps have gained under 0.03 eV.", "check_against_measurements": {"summary": "The calculated electron barriers were compared with 84 published values, for cleanly laid metals and a few silicides on 16 semiconductors, and their difference between two semiconductors under one contact was 0.42 eV off (root mean square), or 0.38 eV without two partly finished cases. Diamond, SiC, GaN and ZnO were then set aside, as their barriers had been 0.6 to 1.2 eV off in separate checks of changing the contact, and on the other eleven it was 0.30 eV off, against 0.58 eV for predicting none, with barriers that were 0.16 eV too low on average, and nearly 0.4 eV on ZnS, ZnTe and CdTe. The difference between two contacts on one III–V crystal was worse than predicting none, and so was that between two nitrides or other such compounds on Si or Ge. On Ge, counting a later comparison, six of the seven contacts that were calculated under 0.35 eV measure 0.49 to 0.60. The ordered alloys, InAs, GaSb, AlSb, AlP, BP, BAs, BeTe, CdSe, the polar faces of CdS, compound contacts on any of these but Si and Ge, hole barriers, interface energies and the effect of changing the face are unchecked.", "properties": {"electron barrier": {"bar": "missed, with an error in a change of 0.42 eV, against a bar of 0.40 and 1.50 for predicting no change, once two partly finished cases are counted", "least_change_taken_as_resolved": "0.45 eV"}}, "failed": {"a barrier's change between two contacts on one III–V crystal": "an error in a change of 0.22 eV, against a bar of 0.40 and 0.17 for predicting no change", "a barrier's change between two nitrides or other such compounds on Si or Ge": "an error in a change of 0.36 eV, against a bar of 0.40 and 0.26 for predicting no change"}}, "notes": ["every interface is clean and at 0 K; the search lets the outer 3 to 4 Å of each crystal mix, which for a reactive metal can take up most or all of the contact, as that may be only 11 Å thick", "the search is short and can miss the lowest arrangement, and the barriers have no image lowering or band bending", "the k-mesh is shifted to leave out the zone's centre, so states at a band's very edge aren't sampled; a negative barrier means that the Fermi level lies in the band, and its size is rough", "VASP supplied the band edges' small steps from the k-mesh to the true extrema, and the spin–orbit shift"], "caution": "Some of these results are doubtful; see the notes after them.", "electron_barrier_eV": 0.4, "hole_barrier_eV": 0.14, "hse06_band_gap_eV": 0.54, "interface_energy_J_per_m2": 0.44, "interface_energy_with_no_reservoir_J_per_m2": 0.95, "values_are": "means over the cells", "cells_without_a_result": 0, "barrier_standard_error_eV": 0.07, "barrier_standard_error_is": "from the 0.14 eV by which such a contact's cells usually scatter", "chemical_potentials_against_the_elements_eV": {"Ga": -0.23, "Sb": -0.23, "Pt": -0.69, "Si": -0.69}, "cells": [{"contact_face": "(100)", "contact_strains_percent": [3.1, -4.0], "area_angstrom2": 106.4, "formula": "Ga54Pt50Sb52Si40", "electron_barrier_eV": 0.3, "hole_barrier_eV": 0.23, "interface_energy_J_per_m2": 0.26, "rough_electron_barriers_at_the_semiconductors_upper_and_lower_faces_from_the_field_in_its_middle_eV": [0.13, 0.48], "k_mesh": [4, 2, 1], "largest_force_eV_per_angstrom": 0.089, "relaxation_settled": true, "thickest_mixed_layer_angstrom": 0.0, "contact_atoms": 90, "contact_atoms_over_3.6_angstrom_from_the_semiconductors": 60, "structure_from_the_learned_potential": {"lattice_angstrom": [[0.0, 6.132, 0.0], [-17.344, 0.0, 0.0], [8.66, 1.02, 40.997]], "species": ["Pt", "Pt", "Pt", "Pt", "Pt", "Pt", "Pt", "Pt", "Pt", "Pt", "Si", "Si", "Si", "Si", "Si", "Si", "Si", "Si", "Si", "Si", "Pt", "Pt", "Pt", "Pt", "Pt", "Pt", "Pt", "Pt", "Pt", "Pt", "Ga", "Sb", "Sb", "Sb", "Sb", "Ga", "Ga", "Ga", "Ga", "Ga", "Ga", "Sb", "Sb", "Ga", "Ga", "Sb", "Sb", "Sb", "Ga", "Ga", "Sb", "Sb", "Sb", "Ga", "Ga", "Ga", "Sb", "Sb", "Ga", "Ga", "Ga", "Sb", "Sb", "Sb", "Sb", "Sb", "Sb", "Ga", "Ga", "Ga", "Ga", "Sb", "Sb", "Sb", "Sb", "Ga", "Ga", "Ga", "Ga", "Sb", "Sb", "Sb", "Sb", "Ga", "Ga", "Ga", "Ga", "Sb", "Sb", "Sb", "Sb", "Ga", "Ga", "Ga", "Ga", "Sb", "Sb", "Sb", "Sb", "Ga", "Ga", "Ga", "Ga", "Sb", "Sb", "Sb", "Sb", "Ga", "Ga", "Ga", "Ga", "Ga", "Ga", "Ga", "Sb", "Ga", "Sb", "Sb", "Sb", "Sb", "Sb", "Sb", "Ga", "Sb", "Ga", "Ga", "Ga", "Ga", "Ga", "Ga", "Ga", "Sb", "Sb", "Sb", "Sb", "Ga", "Pt", "Pt", "Pt", "Pt", "Pt", "Pt", "Pt", "Pt", "Pt", "Pt", "Si", "Si", "Si", "Si", "Si", "Si", "Si", "Si", "Si", "Si", "Pt", "Pt", "Pt", "Pt", "Pt", "Pt", "Pt", "Pt", "Pt", "Pt", "Si", "Si", "Si", "Si", "Si", "Si", "Si", "Si", "Si", "Si", "Pt", "Pt", "Pt", "Pt", "Pt", "Pt", "Pt", "Pt", "Pt", "Pt", "Si", "Si", "Si", "Si", "Si", "Si", "Si", "Si", "Si", "Si"], "cartesian_positions_angstrom": [[-15.631, 3.562, -18.813], [-1.709, 3.563, -18.828], [0.007, 5.97, -18.776], [-5.159, 3.552, -18.642], [-12.166, 3.552, -18.622], [-3.455, 5.974, -18.702], [-13.873, 5.971, -18.685], [-8.66, 3.535, -18.561], [-6.899, 5.971, -18.603], [-10.425, 5.97, -18.594], [-15.638, 1.238, -17.702], [-1.692, 1.241, -17.716], [-8.658, 1.224, -17.511], [-5.143, 1.244, -17.558], [-12.177, 1.242, -17.541], [-17.331, 4.398, -16.906], [-3.367, 4.367, -16.857], [-13.948, 4.365, -16.839], [-10.393, 4.356, -16.736], [-6.918, 4.357, -16.744], [-15.679, 2.942, -16.007], [-1.644, 2.943, -16.018], [-3.346, 0.512, -15.929], [-13.98, 0.51, -15.92], [-6.937, 0.514, -15.858], [-10.383, 0.516, -15.854], [-17.342, 0.521, -15.958], [-5.104, 2.964, -15.84], [-12.214, 2.965, -15.826], [-8.657, 2.985, -15.746], [-8.658, 5.267, -14.443], [-5.096, 5.307, -14.371], [-12.222, 5.309, -14.364], [-1.616, 5.157, -14.316], [-15.719, 5.158, -14.314], [-14.02, 2.364, -14.125], [-6.88, 2.33, -14.093], [-3.3, 2.371, -14.133], [-10.43, 2.328, -14.087], [0.017, 2.083, -13.928], [-8.665, 5.922, -12.009], [-15.206, 1.506, -11.957], [-2.128, 1.499, -11.96], [-4.39, 0.05, -11.808], [-12.945, 0.053, -11.806], [-6.614, 1.487, -11.661], [-10.714, 1.485, -11.658], [0.003, 4.814, -10.073], [-15.315, 3.135, -9.794], [-2.02, 3.128, -9.797], [-4.297, 4.544, -9.74], [-13.035, 4.546, -9.74], [-8.666, 4.618, -9.706], [-6.513, 3.124, -9.607], [-10.819, 3.125, -9.607], [0.002, 6.018, -7.699], [-15.232, 1.548, -7.619], [-2.107, 1.547, -7.618], [-4.268, 6.14, -7.599], [-13.07, 6.141, -7.598], [-8.669, 0.032, -7.558], [-6.472, 1.505, -7.537], [-10.864, 1.505, -7.537], [-13.008, 4.599, -5.42], [-8.672, 4.599, -5.42], [-4.336, 4.599, -5.42], [0.0, 4.599, -5.42], [-10.84, 3.066, -5.42], [-6.504, 3.066, -5.42], [-2.168, 3.066, -5.42], [-15.176, 3.066, -5.42], [-10.84, 1.533, -3.252], [-6.504, 1.533, -3.252], [-2.168, 1.533, -3.252], [-15.176, 1.533, -3.252], [-8.672, 0.0, -3.252], [-4.336, 0.0, -3.252], [0.0, 0.0, -3.252], [-13.008, 0.0, -3.252], [-8.672, 4.599, -1.084], [-4.336, 4.599, -1.084], [0.0, 4.599, -1.084], [-13.008, 4.599, -1.084], [-6.504, 3.066, -1.084], [-2.168, 3.066, -1.084], [-15.176, 3.066, -1.084], [-10.84, 3.066, -1.084], [-6.504, 1.533, 1.084], [-2.168, 1.533, 1.084], [-15.176, 1.533, 1.084], [-10.84, 1.533, 1.084], [-4.336, 0.0, 1.084], [0.0, 0.0, 1.084], [-13.008, 0.0, 1.084], [-8.672, 0.0, 1.084], [-4.336, 4.599, 3.252], [0.0, 4.599, 3.252], [-13.008, 4.599, 3.252], [-8.672, 4.599, 3.252], [-2.168, 3.066, 3.252], [-15.176, 3.066, 3.252], [-10.84, 3.066, 3.252], [-6.504, 3.066, 3.252], [-2.168, 1.533, 5.42], [-15.176, 1.533, 5.42], [-10.84, 1.533, 5.42], [-6.504, 1.533, 5.42], [0.0, 0.0, 5.42], [-13.008, 0.0, 5.42], [-8.672, 0.0, 5.42], [-4.336, 0.0, 5.42], [-6.476, 3.103, 7.514], [-10.828, 3.099, 7.519], [-15.192, 3.134, 7.553], [-8.66, 4.555, 7.561], [-2.2, 3.106, 7.58], [-12.993, 4.587, 7.594], [-4.35, 4.627, 7.637], [-0.022, 4.662, 7.715], [-6.492, 1.454, 9.576], [-10.779, 1.472, 9.606], [-15.109, 1.571, 9.704], [-8.631, 6.077, 9.682], [-2.334, 1.508, 9.714], [-12.97, 6.121, 9.738], [-4.423, 5.934, 9.972], [-0.046, 0.062, 10.009], [-6.73, 2.202, 12.044], [-3.131, 2.2, 12.132], [-14.272, 2.176, 12.134], [-10.478, 2.167, 12.087], [-15.815, 5.394, 12.359], [-12.407, 5.297, 12.353], [-8.564, 5.292, 12.333], [-1.667, 5.324, 12.438], [-4.934, 5.401, 12.4], [-6.678, 4.0, 13.718], [-8.604, 1.518, 13.715], [-12.288, 1.491, 13.774], [-10.435, 3.988, 13.754], [-5.042, 1.495, 13.808], [-14.08, 3.899, 13.922], [-3.464, 3.906, 13.926], [0.01, 3.893, 14.009], [-15.722, 1.432, 14.052], [-1.688, 1.441, 14.06], [-6.813, 0.133, 14.674], [-0.033, 6.128, 14.916], [-3.428, 0.045, 14.838], [-10.434, 0.176, 14.711], [-13.973, 0.075, 14.872], [-8.66, 3.243, 15.414], [-12.189, 3.219, 15.49], [-1.703, 3.196, 15.682], [-5.171, 3.212, 15.599], [-15.68, 3.175, 15.731], [-6.971, 4.627, 16.501], [-10.42, 4.622, 16.503], [-8.682, 0.92, 16.51], [-12.174, 0.9, 16.595], [-13.876, 4.587, 16.675], [-3.457, 4.6, 16.705], [-5.191, 0.898, 16.649], [-0.022, 4.597, 16.821], [-1.731, 0.876, 16.843], [-15.645, 0.87, 16.837], [-6.949, 2.304, 17.554], [-10.411, 2.301, 17.527], [-13.878, 2.282, 17.693], [-0.018, 2.287, 17.816], [-3.473, 2.292, 17.717], [-8.678, 5.358, 18.311], [-12.143, 5.353, 18.4], [-15.616, 5.333, 18.584], [-1.748, 5.34, 18.597], [-5.21, 5.358, 18.434], [-6.963, 3.937, 19.345], [-10.396, 3.929, 19.327], [-13.854, 3.933, 19.494], [-0.012, 3.945, 19.619], [-3.51, 3.938, 19.522], [-8.676, 1.529, 19.369], [-12.155, 1.53, 19.46], [-15.626, 1.538, 19.616], [-1.742, 1.541, 19.628], [-5.201, 1.538, 19.495], [-6.957, 0.117, 20.414], [-10.402, 0.114, 20.399], [-13.859, 0.111, 20.545], [-0.007, 0.12, 20.65], [-3.498, 0.113, 20.567], [-8.679, 3.171, 21.187], [-12.137, 3.175, 21.276], [-15.594, 3.183, 21.407], [-1.753, 3.184, 21.422], [-5.216, 3.18, 21.303]]}, "structure_relaxed_in_r2scan": {"lattice_angstrom": [[0.0, 6.132, 0.0], [-17.344, 0.0, 0.0], [8.661, 1.018, 40.961]], "species": ["Pt", "Pt", "Pt", "Pt", "Pt", "Pt", "Pt", "Pt", "Pt", "Pt", "Si", "Si", "Si", "Si", "Si", "Si", "Si", "Si", "Si", "Si", "Pt", "Pt", "Pt", "Pt", "Pt", "Pt", "Pt", "Pt", "Pt", "Pt", "Ga", "Sb", "Sb", "Sb", "Sb", "Ga", "Ga", "Ga", "Ga", "Ga", "Ga", "Sb", "Sb", "Ga", "Ga", "Sb", "Sb", "Sb", "Ga", "Ga", "Sb", "Sb", "Sb", "Ga", "Ga", "Ga", "Sb", "Sb", "Ga", "Ga", "Ga", "Sb", "Sb", "Sb", "Sb", "Sb", "Sb", "Ga", "Ga", "Ga", "Ga", "Sb", "Sb", "Sb", "Sb", "Ga", "Ga", "Ga", "Ga", "Sb", "Sb", "Sb", "Sb", "Ga", "Ga", "Ga", "Ga", "Sb", "Sb", "Sb", "Sb", "Ga", "Ga", "Ga", "Ga", "Sb", "Sb", "Sb", "Sb", "Ga", "Ga", "Ga", "Ga", "Sb", "Sb", "Sb", "Sb", "Ga", "Ga", "Ga", "Ga", "Ga", "Ga", "Ga", "Sb", "Ga", "Sb", "Sb", "Sb", "Sb", "Sb", "Sb", "Ga", "Sb", "Ga", "Ga", "Ga", "Ga", "Ga", "Ga", "Ga", "Sb", "Sb", "Sb", "Sb", "Ga", "Pt", "Pt", "Pt", "Pt", "Pt", "Pt", "Pt", "Pt", "Pt", "Pt", "Si", "Si", "Si", "Si", "Si", "Si", "Si", "Si", "Si", "Si", "Pt", "Pt", "Pt", "Pt", "Pt", "Pt", "Pt", "Pt", "Pt", "Pt", "Si", "Si", "Si", "Si", "Si", "Si", "Si", "Si", "Si", "Si", "Pt", "Pt", "Pt", "Pt", "Pt", "Pt", "Pt", "Pt", "Pt", "Pt", "Si", "Si", "Si", "Si", "Si", "Si", "Si", "Si", "Si", "Si"], "cartesian_positions_angstrom": [[-15.637, 3.553, -18.838], [-1.696, 3.553, -18.847], [0.002, 5.979, -18.766], [-5.139, 3.547, -18.641], [-12.177, 3.549, -18.626], [-3.446, 5.976, -18.702], [-13.883, 5.976, -18.689], [-8.66, 3.541, -18.548], [-6.89, 5.96, -18.578], [-10.439, 5.956, -18.571], [-15.638, 1.232, -17.713], [-1.694, 1.233, -17.718], [-8.664, 1.22, -17.522], [-5.154, 1.23, -17.546], [-12.172, 1.231, -17.532], [-17.338, 4.396, -16.921], [-3.401, 4.369, -16.862], [-13.929, 4.368, -16.853], [-10.388, 4.353, -16.719], [-6.938, 4.353, -16.727], [-15.647, 2.964, -16.059], [-1.687, 2.965, -16.067], [-3.355, 0.51, -15.948], [-13.978, 0.51, -15.938], [-6.957, 0.504, -15.839], [-10.366, 0.505, -15.831], [-17.34, 0.532, -15.948], [-5.122, 2.988, -15.847], [-12.206, 2.99, -15.834], [-8.661, 2.97, -15.733], [-8.66, 5.249, -14.442], [-5.105, 5.334, -14.371], [-12.224, 5.34, -14.369], [-1.583, 5.178, -14.275], [-15.756, 5.183, -14.272], [-14.046, 2.348, -14.154], [-6.875, 2.319, -14.096], [-3.285, 2.345, -14.16], [-10.446, 2.319, -14.092], [0.005, 2.334, -13.992], [-8.664, 5.891, -12.014], [-15.187, 1.474, -11.962], [-2.141, 1.472, -11.966], [-4.412, 0.067, -11.762], [-12.917, 0.071, -11.758], [-6.639, 1.484, -11.659], [-10.688, 1.484, -11.656], [0.005, 4.818, -10.082], [-15.297, 3.131, -9.802], [-2.037, 3.129, -9.804], [-4.313, 4.535, -9.729], [-13.021, 4.536, -9.728], [-8.666, 4.612, -9.695], [-6.523, 3.116, -9.592], [-10.81, 3.117, -9.591], [0.002, 6.022, -7.697], [-15.233, 1.548, -7.626], [-2.106, 1.549, -7.626], [-4.267, 6.141, -7.595], [-13.071, 6.143, -7.594], [-8.669, 0.028, -7.555], [-6.473, 1.495, -7.532], [-10.865, 1.495, -7.532], [-13.008, 4.599, -5.42], [-8.672, 4.599, -5.42], [-4.336, 4.599, -5.42], [0.0, 4.599, -5.42], [-10.84, 3.066, -5.42], [-6.504, 3.066, -5.42], [-2.168, 3.066, -5.42], [-15.176, 3.066, -5.42], [-10.84, 1.533, -3.252], [-6.504, 1.533, -3.252], [-2.168, 1.533, -3.252], [-15.176, 1.533, -3.252], [-8.672, 0.0, -3.252], [-4.336, 0.0, -3.252], [0.0, 0.0, -3.252], [-13.008, 0.0, -3.252], [-8.672, 4.599, -1.084], [-4.336, 4.599, -1.084], [0.0, 4.599, -1.084], [-13.008, 4.599, -1.084], [-6.504, 3.066, -1.084], [-2.168, 3.066, -1.084], [-15.176, 3.066, -1.084], [-10.84, 3.066, -1.084], [-6.504, 1.533, 1.084], [-2.168, 1.533, 1.084], [-15.176, 1.533, 1.084], [-10.84, 1.533, 1.084], [-4.336, 0.0, 1.084], [0.0, 0.0, 1.084], [-13.008, 0.0, 1.084], [-8.672, 0.0, 1.084], [-4.336, 4.599, 3.252], [0.0, 4.599, 3.252], [-13.008, 4.599, 3.252], [-8.672, 4.599, 3.252], [-2.168, 3.066, 3.252], [-15.176, 3.066, 3.252], [-10.84, 3.066, 3.252], [-6.504, 3.066, 3.252], [-2.168, 1.533, 5.42], [-15.176, 1.533, 5.42], [-10.84, 1.533, 5.42], [-6.504, 1.533, 5.42], [0.0, 0.0, 5.42], [-13.008, 0.0, 5.42], [-8.672, 0.0, 5.42], [-4.336, 0.0, 5.42], [-6.472, 3.103, 7.516], [-10.836, 3.095, 7.528], [-15.206, 3.172, 7.535], [-8.66, 4.548, 7.548], [-2.201, 3.119, 7.581], [-12.994, 4.597, 7.583], [-4.354, 4.637, 7.63], [-0.036, 4.702, 7.719], [-6.507, 1.482, 9.596], [-10.788, 1.48, 9.63], [-15.075, 1.636, 9.685], [-8.638, 6.085, 9.665], [-2.371, 1.525, 9.712], [-12.993, 6.12, 9.739], [-4.463, 5.922, 9.988], [-0.035, 0.12, 10.023], [-6.739, 2.197, 12.073], [-3.119, 2.225, 12.125], [-14.284, 2.195, 12.136], [-10.503, 2.19, 12.111], [-15.793, 5.39, 12.268], [-12.389, 5.245, 12.339], [-8.555, 5.285, 12.31], [-1.64, 5.266, 12.411], [-4.946, 5.367, 12.425], [-6.723, 3.998, 13.752], [-8.618, 1.484, 13.739], [-12.267, 1.444, 13.798], [-10.387, 3.996, 13.781], [-5.052, 1.481, 13.806], [-14.064, 3.883, 13.952], [-3.451, 3.889, 13.932], [0.073, 3.892, 13.98], [-15.702, 1.395, 14.039], [-1.709, 1.397, 14.048], [-6.814, 0.131, 14.667], [-0.032, 6.122, 14.896], [-3.44, 0.014, 14.788], [-10.431, 0.157, 14.716], [-13.966, 0.044, 14.841], [-8.65, 3.247, 15.423], [-12.2, 3.219, 15.462], [-1.667, 3.192, 15.612], [-5.143, 3.21, 15.579], [-15.682, 3.155, 15.714], [-6.934, 4.622, 16.512], [-10.448, 4.604, 16.524], [-8.698, 0.911, 16.516], [-12.195, 0.887, 16.595], [-13.885, 4.584, 16.682], [-3.415, 4.592, 16.69], [-5.149, 0.893, 16.619], [-0.021, 4.591, 16.806], [-1.693, 0.874, 16.833], [-15.65, 0.863, 16.827], [-6.938, 2.263, 17.542], [-10.424, 2.271, 17.534], [-13.885, 2.264, 17.681], [-0.01, 2.277, 17.796], [-3.446, 2.272, 17.699], [-8.671, 5.331, 18.267], [-12.147, 5.331, 18.38], [-15.612, 5.32, 18.56], [-1.739, 5.328, 18.571], [-5.191, 5.338, 18.386], [-6.953, 3.911, 19.322], [-10.384, 3.904, 19.32], [-13.854, 3.909, 19.475], [-0.002, 3.922, 19.575], [-3.504, 3.916, 19.486], [-8.654, 1.511, 19.366], [-12.148, 1.53, 19.448], [-15.614, 1.548, 19.6], [-1.731, 1.553, 19.607], [-5.192, 1.534, 19.468], [-6.938, 0.119, 20.387], [-10.399, 0.123, 20.373], [-13.866, 0.117, 20.536], [-0.004, 0.122, 20.644], [-3.483, 0.119, 20.547], [-8.673, 3.171, 21.136], [-12.138, 3.178, 21.235], [-15.597, 3.192, 21.378], [-1.748, 3.192, 21.385], [-5.206, 3.185, 21.25]]}}, {"contact_face": "(110)", "contact_strains_percent": [3.1, -2.6], "area_angstrom2": 79.8, "formula": "Ga35Pt36Sb36Si31", "electron_barrier_eV": 0.47, "hole_barrier_eV": 0.07, "interface_energy_J_per_m2": 0.38, "k_mesh": [4, 2, 1], "largest_force_eV_per_angstrom": 0.096, "relaxation_settled": true, "thickest_mixed_layer_angstrom": 0.5, "contact_atoms": 67, "contact_atoms_over_3.6_angstrom_from_the_semiconductors": 38, "structure_from_the_learned_potential": {"lattice_angstrom": [[0.0, 6.132, 0.0], [-13.008, 0.0, 0.0], [-4.027, -0.019, 38.393]], "species": ["Pt", "Pt", "Pt", "Pt", "Si", "Si", "Si", "Si", "Pt", "Pt", "Pt", "Pt", "Si", "Si", "Si", "Ga", "Pt", "Pt", "Pt", "Pt", "Ga", "Sb", "Sb", "Ga", "Sb", "Sb", "Ga", "Sb", "Ga", "Sb", "Ga", "Ga", "Ga", "Sb", "Sb", "Sb", "Ga", "Sb", "Sb", "Sb", "Ga", "Ga", "Ga", "Sb", "Sb", "Sb", "Ga", "Ga", "Ga", "Sb", "Sb", "Sb", "Ga", "Ga", "Ga", "Sb", "Sb", "Sb", "Ga", "Ga", "Ga", "Sb", "Sb", "Sb", "Ga", "Ga", "Ga", "Sb", "Sb", "Sb", "Ga", "Ga", "Ga", "Ga", "Sb", "Sb", "Sb", "Ga", "Ga", "Ga", "Sb", "Ga", "Sb", "Ga", "Sb", "Ga", "Sb", "Sb", "Sb", "Ga", "Pt", "Pt", "Pt", "Pt", "Si", "Si", "Si", "Si", "Pt", "Pt", "Pt", "Pt", "Si", "Si", "Si", "Si", "Pt", "Pt", "Pt", "Pt", "Si", "Si", "Si", "Si", "Pt", "Pt", "Pt", "Pt", "Si", "Si", "Si", "Si", "Pt", "Pt", "Pt", "Pt", "Si", "Si", "Si", "Si", "Pt", "Pt", "Pt", "Pt", "Si", "Si", "Si", "Si"], "cartesian_positions_angstrom": [[-11.897, 3.147, -16.207], [-8.594, 0.168, -16.248], [-2.061, 0.153, -16.153], [-5.326, 3.209, -16.205], [-6.185, 0.864, -15.648], [-12.757, 0.863, -15.417], [-3.585, 1.81, -15.153], [-10.106, 1.795, -15.14], [-10.911, 5.663, -14.806], [-7.701, 2.554, -14.834], [-4.391, 5.673, -14.77], [-1.232, 2.574, -14.559], [-8.492, 4.86, -14.263], [-1.926, 4.939, -14.029], [-5.992, 3.988, -13.811], [-12.398, 3.971, -13.463], [-10.066, 3.352, -13.402], [-3.652, 3.414, -13.295], [-6.76, 0.047, -13.3], [-0.2, 0.158, -13.009], [-4.192, 5.809, -12.082], [-5.789, 2.109, -11.965], [-10.983, 1.396, -11.906], [-8.865, 5.896, -11.92], [-2.232, 1.572, -11.909], [-0.005, 4.773, -10.095], [-11.018, 3.013, -9.76], [-8.751, 4.474, -9.721], [-2.053, 3.152, -9.7], [-4.279, 4.665, -9.665], [-6.46, 3.184, -9.618], [-12.999, 6.037, -7.694], [-8.716, 6.114, -7.615], [-6.515, 1.506, -7.583], [-2.098, 1.549, -7.577], [-10.886, 1.516, -7.568], [-4.289, 0.08, -7.538], [0.0, 4.599, -5.42], [-8.672, 4.599, -5.42], [-4.336, 4.599, -5.42], [-10.84, 3.066, -5.42], [-6.504, 3.066, -5.42], [-2.168, 3.066, -5.42], [-10.84, 1.533, -3.252], [-6.504, 1.533, -3.252], [-2.168, 1.533, -3.252], [-8.672, 0.0, -3.252], [-4.336, 0.0, -3.252], [0.0, 0.0, -3.252], [-8.672, 4.599, -1.084], [-4.336, 4.599, -1.084], [0.0, 4.599, -1.084], [-6.504, 3.066, -1.084], [-2.168, 3.066, -1.084], [-10.84, 3.066, -1.084], [-6.504, 1.533, 1.084], [-2.168, 1.533, 1.084], [-10.84, 1.533, 1.084], [-4.336, 0.0, 1.084], [0.0, 0.0, 1.084], [-8.672, 0.0, 1.084], [-4.336, 4.599, 3.252], [0.0, 4.599, 3.252], [-8.672, 4.599, 3.252], [-2.168, 3.066, 3.252], [-10.84, 3.066, 3.252], [-6.504, 3.066, 3.252], [-2.168, 1.533, 5.42], [-10.84, 1.533, 5.42], [-6.504, 1.533, 5.42], [0.0, 0.0, 5.42], [-8.672, 0.0, 5.42], [-4.336, 0.0, 5.42], [-10.891, 3.141, 7.544], [-4.287, 4.576, 7.563], [-8.666, 4.57, 7.581], [-0.071, 4.616, 7.581], [-6.462, 3.051, 7.61], [-2.173, 2.962, 7.697], [-8.717, 0.116, 9.615], [-10.901, 1.596, 9.679], [-0.124, 0.086, 9.705], [-6.423, 1.404, 9.706], [-4.157, 6.07, 9.753], [-2.173, 1.701, 10.091], [-6.301, 2.837, 11.89], [-4.17, 4.443, 11.894], [-12.97, 4.642, 11.927], [-9.363, 5.166, 11.964], [-10.981, 2.76, 12.094], [-1.981, 3.124, 13.024], [-8.377, 3.107, 13.3], [-11.501, 0.334, 13.299], [-4.99, 0.277, 13.428], [-2.783, 0.944, 13.641], [-9.147, 0.912, 13.805], [-0.199, 1.869, 14.039], [-6.626, 1.774, 14.237], [-0.974, 5.66, 14.498], [-7.416, 5.61, 14.813], [-10.744, 2.596, 14.769], [-4.188, 2.541, 14.875], [-5.032, 4.825, 15.161], [-11.569, 4.867, 15.15], [-2.38, 3.924, 15.464], [-8.946, 3.924, 15.644], [-9.81, 0.135, 16.185], [-0.08, 3.224, 16.138], [-6.546, 3.205, 16.231], [-3.241, 0.077, 16.221], [-0.877, 0.853, 16.594], [-7.362, 0.868, 16.772], [-4.744, 1.781, 17.159], [-11.295, 1.814, 17.13], [-2.34, 2.501, 17.668], [-8.844, 2.542, 17.727], [-12.165, 5.613, 17.657], [-5.605, 5.597, 17.744], [-3.19, 4.832, 18.223], [-9.714, 4.873, 18.208], [-0.625, 3.931, 18.634], [-7.094, 3.935, 18.707], [-4.686, 3.174, 19.172], [-11.214, 3.205, 19.155], [-1.472, 0.104, 19.25], [-7.956, 0.135, 19.225], [-12.071, 0.873, 19.689], [-5.531, 0.859, 19.78], [-2.966, 1.763, 20.192], [-9.454, 1.805, 20.167], [-0.548, 2.539, 20.665], [-7.002, 2.546, 20.738], [-10.311, 5.604, 20.665], [-3.81, 5.567, 20.757], [-1.435, 4.853, 21.291], [-7.873, 4.873, 21.254], [-11.798, 3.938, 21.616], [-5.271, 3.908, 21.811]]}, "structure_relaxed_in_r2scan": {"lattice_angstrom": [[0.0, 6.132, 0.0], [-13.008, 0.0, 0.0], [-3.94, 0.02, 38.363]], "species": ["Pt", "Pt", "Pt", "Pt", "Si", "Si", "Si", "Si", "Pt", "Pt", "Pt", "Pt", "Si", "Si", "Si", "Ga", "Pt", "Pt", "Pt", "Pt", "Ga", "Sb", "Sb", "Ga", "Sb", "Sb", "Ga", "Sb", "Ga", "Sb", "Ga", "Ga", "Ga", "Sb", "Sb", "Sb", "Ga", "Sb", "Sb", "Sb", "Ga", "Ga", "Ga", "Sb", "Sb", "Sb", "Ga", "Ga", "Ga", "Sb", "Sb", "Sb", "Ga", "Ga", "Ga", "Sb", "Sb", "Sb", "Ga", "Ga", "Ga", "Sb", "Sb", "Sb", "Ga", "Ga", "Ga", "Sb", "Sb", "Sb", "Ga", "Ga", "Ga", "Ga", "Sb", "Sb", "Sb", "Ga", "Ga", "Ga", "Sb", "Ga", "Sb", "Ga", "Sb", "Ga", "Sb", "Sb", "Sb", "Ga", "Pt", "Pt", "Pt", "Pt", "Si", "Si", "Si", "Si", "Pt", "Pt", "Pt", "Pt", "Si", "Si", "Si", "Si", "Pt", "Pt", "Pt", "Pt", "Si", "Si", "Si", "Si", "Pt", "Pt", "Pt", "Pt", "Si", "Si", "Si", "Si", "Pt", "Pt", "Pt", "Pt", "Si", "Si", "Si", "Si", "Pt", "Pt", "Pt", "Pt", "Si", "Si", "Si", "Si"], "cartesian_positions_angstrom": [[-11.922, 3.101, -16.193], [-8.586, 0.103, -16.167], [-2.043, 0.091, -16.111], [-5.313, 3.203, -16.183], [-6.185, 0.828, -15.666], [-12.782, 0.818, -15.405], [-3.566, 1.786, -15.177], [-10.112, 1.744, -15.149], [-10.943, 5.638, -14.796], [-7.665, 2.529, -14.806], [-4.39, 5.678, -14.767], [-1.224, 2.551, -14.538], [-8.49, 4.835, -14.204], [-1.894, 4.922, -14.007], [-5.984, 3.985, -13.81], [-12.374, 3.945, -13.473], [-10.055, 3.299, -13.44], [-3.653, 3.381, -13.345], [-6.744, 0.018, -13.269], [-0.17, 0.133, -12.968], [-4.164, 5.819, -12.104], [-5.841, 2.131, -11.97], [-10.977, 1.4, -11.874], [-8.875, 5.914, -11.905], [-2.209, 1.573, -11.919], [-0.013, 4.777, -10.066], [-11.029, 3.004, -9.741], [-8.775, 4.482, -9.713], [-2.069, 3.153, -9.716], [-4.279, 4.669, -9.674], [-6.472, 3.204, -9.604], [-13.008, 6.05, -7.676], [-8.72, 6.119, -7.607], [-6.518, 1.506, -7.584], [-2.102, 1.558, -7.591], [-10.89, 1.518, -7.556], [-4.29, 0.082, -7.54], [0.0, 4.599, -5.42], [-8.672, 4.599, -5.42], [-4.336, 4.599, -5.42], [-10.84, 3.066, -5.42], [-6.504, 3.066, -5.42], [-2.168, 3.066, -5.42], [-10.84, 1.533, -3.252], [-6.504, 1.533, -3.252], [-2.168, 1.533, -3.252], [-8.672, 0.0, -3.252], [-4.336, 0.0, -3.252], [0.0, 0.0, -3.252], [-8.672, 4.599, -1.084], [-4.336, 4.599, -1.084], [0.0, 4.599, -1.084], [-6.504, 3.066, -1.084], [-2.168, 3.066, -1.084], [-10.84, 3.066, -1.084], [-6.504, 1.533, 1.084], [-2.168, 1.533, 1.084], [-10.84, 1.533, 1.084], [-4.336, 0.0, 1.084], [0.0, 0.0, 1.084], [-8.672, 0.0, 1.084], [-4.336, 4.599, 3.252], [0.0, 4.599, 3.252], [-8.672, 4.599, 3.252], [-2.168, 3.066, 3.252], [-10.84, 3.066, 3.252], [-6.504, 3.066, 3.252], [-2.168, 1.533, 5.42], [-10.84, 1.533, 5.42], [-6.504, 1.533, 5.42], [0.0, 0.0, 5.42], [-8.672, 0.0, 5.42], [-4.336, 0.0, 5.42], [-10.892, 3.141, 7.545], [-4.29, 4.584, 7.559], [-8.668, 4.574, 7.587], [-0.069, 4.619, 7.589], [-6.462, 3.057, 7.605], [-2.173, 2.979, 7.668], [-8.719, 0.139, 9.611], [-10.916, 1.604, 9.69], [-0.118, 0.08, 9.714], [-6.412, 1.412, 9.705], [-4.151, 6.068, 9.746], [-2.165, 1.709, 10.043], [-6.31, 2.848, 11.891], [-4.198, 4.447, 11.877], [-13.01, 4.646, 11.943], [-9.339, 5.189, 11.974], [-11.03, 2.772, 12.118], [-2.02, 3.129, 13.008], [-8.41, 3.083, 13.284], [-11.528, 0.313, 13.361], [-5.005, 0.248, 13.464], [-2.812, 0.957, 13.631], [-9.185, 0.917, 13.807], [-0.24, 1.878, 14.032], [-6.658, 1.752, 14.196], [-1.021, 5.661, 14.478], [-7.467, 5.595, 14.789], [-10.772, 2.621, 14.775], [-4.201, 2.547, 14.868], [-5.058, 4.806, 15.184], [-11.612, 4.867, 15.19], [-2.385, 3.903, 15.477], [-8.978, 3.912, 15.667], [-9.838, 0.152, 16.172], [-0.118, 3.182, 16.113], [-6.581, 3.166, 16.169], [-3.246, 0.057, 16.216], [-0.905, 0.828, 16.611], [-7.4, 0.839, 16.757], [-4.746, 1.771, 17.123], [-11.309, 1.822, 17.136], [-2.291, 2.476, 17.746], [-8.825, 2.542, 17.739], [-12.199, 5.579, 17.613], [-5.63, 5.558, 17.672], [-3.166, 4.844, 18.233], [-9.702, 4.903, 18.206], [-0.59, 3.906, 18.675], [-7.073, 3.914, 18.704], [-4.672, 3.153, 19.11], [-11.196, 3.228, 19.134], [-1.412, 0.086, 19.306], [-7.908, 0.152, 19.232], [-12.03, 0.86, 19.663], [-5.505, 0.828, 19.724], [-2.926, 1.771, 20.172], [-9.399, 1.842, 20.151], [-0.466, 2.501, 20.718], [-6.911, 2.512, 20.749], [-10.276, 5.617, 20.621], [-3.791, 5.546, 20.661], [-1.364, 4.844, 21.31], [-7.792, 4.895, 21.234], [-11.705, 3.926, 21.603], [-5.196, 3.899, 21.773]]}}, {"contact_face": "(001)", "contact_strains_percent": [3.9, -5.4], "area_angstrom2": 79.8, "formula": "Ga40Pt49Sb39Si40", "electron_barrier_eV": 0.38, "hole_barrier_eV": 0.16, "interface_energy_J_per_m2": 0.41, "rough_electron_barriers_at_the_semiconductors_upper_and_lower_faces_from_the_field_in_its_middle_eV": [0.43, 0.33], "k_mesh": [4, 4, 1], "largest_force_eV_per_angstrom": 0.064, "relaxation_settled": true, "thickest_mixed_layer_angstrom": 1.0, "contact_atoms": 89, "contact_atoms_over_3.6_angstrom_from_the_semiconductors": 64, "structure_from_the_learned_potential": {"lattice_angstrom": [[4.336, 6.132, 0.0], [-8.672, 6.132, 0.0], [2.134, -3.471, 45.314]], "species": ["Pt", "Pt", "Pt", "Pt", "Si", "Si", "Si", "Si", "Si", "Si", "Si", "Si", "Pt", "Pt", "Pt", "Pt", "Pt", "Pt", "Pt", "Pt", "Ga", "Ga", "Sb", "Sb", "Ga", "Sb", "Sb", "Sb", "Ga", "Ga", "Ga", "Sb", "Ga", "Sb", "Ga", "Sb", "Sb", "Ga", "Sb", "Sb", "Ga", "Ga", "Ga", "Sb", "Sb", "Sb", "Sb", "Ga", "Ga", "Ga", "Sb", "Sb", "Sb", "Ga", "Ga", "Ga", "Sb", "Sb", "Sb", "Ga", "Ga", "Ga", "Sb", "Sb", "Sb", "Ga", "Ga", "Ga", "Sb", "Sb", "Sb", "Ga", "Ga", "Ga", "Sb", "Sb", "Sb", "Ga", "Ga", "Ga", "Ga", "Sb", "Sb", "Sb", "Ga", "Ga", "Ga", "Sb", "Ga", "Ga", "Sb", "Sb", "Ga", "Sb", "Ga", "Pt", "Sb", "Sb", "Ga", "Ga", "Pt", "Pt", "Pt", "Pt", "Pt", "Pt", "Pt", "Pt", "Si", "Si", "Si", "Si", "Si", "Si", "Si", "Si", "Pt", "Pt", "Pt", "Pt", "Pt", "Pt", "Pt", "Pt", "Si", "Si", "Si", "Si", "Si", "Si", "Si", "Si", "Pt", "Pt", "Pt", "Pt", "Pt", "Pt", "Pt", "Pt", "Si", "Si", "Si", "Si", "Si", "Si", "Si", "Si", "Pt", "Pt", "Pt", "Pt", "Pt", "Pt", "Pt", "Pt", "Si", "Si", "Si", "Si", "Si", "Si", "Si", "Si", "Pt", "Pt", "Pt", "Pt"], "cartesian_positions_angstrom": [[-4.311, 8.982, -18.846], [0.022, 5.925, -18.812], [-2.163, 2.864, -18.787], [-6.515, 5.927, -18.729], [-1.966, 9.532, -18.025], [0.187, 3.383, -18.036], [2.394, 6.439, -18.036], [-4.235, 6.581, -17.98], [-5.636, 9.775, -16.943], [-1.289, 6.793, -16.907], [-7.851, 6.822, -16.882], [-3.438, 3.7, -16.836], [-3.323, 10.504, -16.321], [1.054, 7.435, -16.317], [-1.159, 4.358, -16.292], [-5.531, 7.409, -15.975], [-3.292, 5.926, -15.926], [-1.125, 8.949, -15.883], [3.18, 5.854, -15.825], [0.986, 2.836, -15.803], [-1.37, 2.182, -14.824], [-3.325, 8.281, -14.756], [0.719, 5.31, -14.603], [-5.403, 5.105, -14.398], [-6.184, 8.768, -13.817], [-4.344, 10.775, -13.718], [-2.261, 7.621, -12.218], [-2.081, 1.774, -12.101], [0.1, 6.302, -12.092], [-4.358, 5.966, -11.947], [-0.069, 0.151, -11.627], [-6.456, 7.561, -11.552], [-2.2, 9.074, -9.895], [0.023, 4.72, -9.867], [-2.104, 3.123, -9.808], [-4.358, 4.487, -9.774], [-4.316, 10.701, -9.65], [2.146, 3.168, -9.608], [-2.185, 7.65, -7.628], [-2.144, 1.564, -7.627], [-4.342, 6.095, -7.621], [0.01, 6.156, -7.61], [-4.329, 12.284, -7.54], [-6.502, 7.662, -7.544], [-4.336, 4.599, -5.42], [-4.336, 10.731, -5.42], [0.0, 4.599, -5.42], [-2.168, 9.198, -5.42], [-6.504, 9.198, -5.42], [-2.168, 3.066, -5.42], [-2.168, 7.665, -3.252], [-6.504, 7.665, -3.252], [-2.168, 1.533, -3.252], [-4.336, 6.132, -3.252], [-4.336, 12.264, -3.252], [0.0, 6.132, -3.252], [-4.336, 4.599, -1.084], [-4.336, 10.731, -1.084], [0.0, 4.599, -1.084], [-2.168, 9.198, -1.084], [-6.504, 9.198, -1.084], [-2.168, 3.066, -1.084], [-2.168, 7.665, 1.084], [-6.504, 7.665, 1.084], [-2.168, 1.533, 1.084], [-4.336, 6.132, 1.084], [4.336, 6.132, 1.084], [0.0, 6.132, 1.084], [-4.336, 4.599, 3.252], [-4.336, 10.731, 3.252], [0.0, 4.599, 3.252], [-2.168, 9.198, 3.252], [-6.504, 9.198, 3.252], [-2.168, 3.066, 3.252], [-2.168, 7.665, 5.42], [-6.504, 7.665, 5.42], [-2.168, 1.533, 5.42], [-4.336, 6.132, 5.42], [4.336, 6.132, 5.42], [0.0, 6.132, 5.42], [-6.494, 9.255, 7.55], [-0.012, 4.606, 7.581], [-4.33, 10.752, 7.578], [-4.317, 4.528, 7.56], [-2.15, 3.01, 7.642], [-2.184, 9.187, 7.628], [-0.035, 6.198, 9.689], [-6.49, 7.628, 9.649], [-0.044, 0.076, 9.697], [-4.332, 6.065, 9.684], [-2.219, 1.595, 9.928], [-2.217, 7.694, 9.885], [-0.804, 4.819, 11.549], [-3.842, 10.544, 11.628], [-5.484, 8.352, 11.953], [-2.166, 2.937, 12.142], [-4.412, 4.718, 12.115], [2.02, 4.767, 12.564], [-2.144, 7.79, 12.688], [-0.134, 1.648, 13.048], [-2.292, 10.172, 13.793], [-4.436, 7.055, 13.821], [-0.118, 4.058, 14.119], [1.903, 6.942, 14.09], [-2.318, 5.424, 13.699], [-0.101, 8.683, 14.033], [-4.455, 11.673, 14.314], [-6.63, 8.581, 14.28], [-2.145, 3.069, 14.948], [-6.432, 6.183, 14.943], [-0.386, 6.423, 14.772], [-4.171, 9.163, 14.996], [-1.374, 9.499, 15.962], [-3.384, 6.326, 15.905], [0.766, 3.402, 16.191], [2.863, 6.408, 16.162], [-3.362, 3.992, 16.847], [-5.481, 10.142, 16.86], [-7.672, 7.102, 16.859], [-1.173, 7.057, 16.941], [-3.344, 8.573, 17.273], [0.979, 5.442, 17.536], [-5.536, 5.509, 17.274], [-1.23, 2.387, 17.428], [-3.516, 11.03, 18.069], [0.749, 7.957, 18.122], [-5.697, 7.96, 18.064], [-1.415, 4.897, 18.088], [-1.998, 7.676, 19.188], [2.424, 4.569, 19.187], [-4.163, 4.59, 19.136], [0.213, 1.512, 19.162], [-2.265, 10.028, 19.92], [2.063, 6.959, 19.938], [-4.433, 6.959, 19.894], [-0.126, 3.874, 19.93], [0.012, 8.666, 20.46], [-4.317, 11.721, 20.423], [-2.17, 5.581, 20.433], [-6.493, 8.648, 20.416], [-4.154, 9.141, 21.166], [0.17, 6.077, 21.158], [-6.306, 6.076, 21.174], [-1.984, 2.997, 21.187], [-1.437, 9.495, 22.228], [2.918, 6.433, 22.223], [-3.607, 6.416, 22.217], [0.739, 3.357, 22.214], [-5.436, 10.2, 22.958], [-1.09, 7.14, 22.962], [-7.605, 7.133, 22.949], [-3.27, 4.058, 22.966], [-3.406, 8.471, 23.474], [0.944, 5.422, 23.47], [-5.57, 5.41, 23.496], [-1.223, 2.354, 23.511], [-3.577, 11.078, 24.228], [0.783, 7.991, 24.259], [-5.729, 7.992, 24.225], [-1.37, 4.915, 24.2], [-1.985, 7.629, 25.272], [2.338, 4.576, 25.294], [-4.155, 4.522, 25.289], [0.188, 1.485, 25.297], [-2.277, 10.01, 25.981], [2.074, 6.982, 26.079], [-4.438, 6.914, 26.021], [-0.09, 3.885, 26.038]]}, "structure_relaxed_in_r2scan": {"lattice_angstrom": [[4.336, 6.132, 0.0], [-8.672, 6.132, 0.0], [2.253, -3.338, 45.101]], "species": ["Pt", "Pt", "Pt", "Pt", "Si", "Si", "Si", "Si", "Si", "Si", "Si", "Si", "Pt", "Pt", "Pt", "Pt", "Pt", "Pt", "Pt", "Pt", "Ga", "Ga", "Sb", "Sb", "Ga", "Sb", "Sb", "Sb", "Ga", "Ga", "Ga", "Sb", "Ga", "Sb", "Ga", "Sb", "Sb", "Ga", "Sb", "Sb", "Ga", "Ga", "Ga", "Sb", "Sb", "Sb", "Sb", "Ga", "Ga", "Ga", "Sb", "Sb", "Sb", "Ga", "Ga", "Ga", "Sb", "Sb", "Sb", "Ga", "Ga", "Ga", "Sb", "Sb", "Sb", "Ga", "Ga", "Ga", "Sb", "Sb", "Sb", "Ga", "Ga", "Ga", "Sb", "Sb", "Sb", "Ga", "Ga", "Ga", "Ga", "Sb", "Sb", "Sb", "Ga", "Ga", "Ga", "Sb", "Ga", "Ga", "Sb", "Sb", "Ga", "Sb", "Ga", "Pt", "Sb", "Sb", "Ga", "Ga", "Pt", "Pt", "Pt", "Pt", "Pt", "Pt", "Pt", "Pt", "Si", "Si", "Si", "Si", "Si", "Si", "Si", "Si", "Pt", "Pt", "Pt", "Pt", "Pt", "Pt", "Pt", "Pt", "Si", "Si", "Si", "Si", "Si", "Si", "Si", "Si", "Pt", "Pt", "Pt", "Pt", "Pt", "Pt", "Pt", "Pt", "Si", "Si", "Si", "Si", "Si", "Si", "Si", "Si", "Pt", "Pt", "Pt", "Pt", "Pt", "Pt", "Pt", "Pt", "Si", "Si", "Si", "Si", "Si", "Si", "Si", "Si", "Pt", "Pt", "Pt", "Pt"], "cartesian_positions_angstrom": [[-4.441, 8.869, -18.65], [-0.066, 5.849, -18.688], [-2.256, 2.8, -18.669], [-6.613, 5.845, -18.604], [-2.027, 9.327, -17.974], [0.146, 3.191, -17.995], [2.319, 6.264, -17.993], [-4.252, 6.336, -17.909], [-5.79, 9.765, -16.878], [-1.37, 6.746, -16.852], [-7.912, 6.733, -16.781], [-3.447, 3.601, -16.668], [-3.377, 10.399, -16.314], [1.004, 7.339, -16.309], [-1.163, 4.298, -16.31], [-5.561, 7.288, -15.993], [-3.304, 5.83, -15.819], [-1.172, 8.875, -15.831], [3.142, 5.786, -15.763], [0.926, 2.722, -15.731], [-1.462, 2.133, -14.814], [-3.396, 8.209, -14.798], [0.674, 5.214, -14.558], [-5.351, 5.003, -14.275], [-6.237, 8.684, -13.8], [-4.412, 10.698, -13.681], [-2.223, 7.714, -12.218], [-2.077, 1.76, -12.114], [0.092, 6.31, -12.076], [-4.262, 5.993, -11.924], [-0.05, 0.132, -11.626], [-6.426, 7.515, -11.529], [-2.197, 9.091, -9.876], [0.026, 4.719, -9.867], [-2.102, 3.12, -9.807], [-4.344, 4.498, -9.756], [-4.318, 10.702, -9.637], [2.143, 3.157, -9.608], [-2.172, 7.662, -7.618], [-2.138, 1.563, -7.628], [-4.331, 6.106, -7.615], [0.013, 6.153, -7.613], [-4.328, 12.281, -7.533], [-6.5, 7.661, -7.537], [-4.336, 4.599, -5.42], [-4.336, 10.731, -5.42], [0.0, 4.599, -5.42], [-2.168, 9.198, -5.42], [-6.504, 9.198, -5.42], [-2.168, 3.066, -5.42], [-2.168, 7.665, -3.252], [-6.504, 7.665, -3.252], [-2.168, 1.533, -3.252], [-4.336, 6.132, -3.252], [-4.336, 12.264, -3.252], [0.0, 6.132, -3.252], [-4.336, 4.599, -1.084], [-4.336, 10.731, -1.084], [0.0, 4.599, -1.084], [-2.168, 9.198, -1.084], [-6.504, 9.198, -1.084], [-2.168, 3.066, -1.084], [-2.168, 7.665, 1.084], [-6.504, 7.665, 1.084], [-2.168, 1.533, 1.084], [-4.336, 6.132, 1.084], [4.336, 6.132, 1.084], [0.0, 6.132, 1.084], [-4.336, 4.599, 3.252], [-4.336, 10.731, 3.252], [0.0, 4.599, 3.252], [-2.168, 9.198, 3.252], [-6.504, 9.198, 3.252], [-2.168, 3.066, 3.252], [-2.168, 7.665, 5.42], [-6.504, 7.665, 5.42], [-2.168, 1.533, 5.42], [-4.336, 6.132, 5.42], [4.336, 6.132, 5.42], [0.0, 6.132, 5.42], [-6.499, 9.251, 7.556], [-0.011, 4.607, 7.552], [-4.332, 10.763, 7.589], [-4.326, 4.523, 7.552], [-2.14, 3.012, 7.633], [-2.2, 9.176, 7.628], [-0.022, 6.188, 9.655], [-6.527, 7.657, 9.688], [-0.072, 0.082, 9.722], [-4.388, 6.06, 9.676], [-2.229, 1.614, 9.909], [-2.236, 7.665, 9.869], [-0.678, 4.734, 11.474], [-3.876, 10.456, 11.592], [-5.518, 8.306, 12.028], [-2.094, 2.915, 12.15], [-4.457, 4.769, 12.129], [2.063, 4.836, 12.649], [-2.137, 7.869, 12.633], [-0.075, 1.617, 13.136], [-2.341, 10.194, 13.779], [-4.39, 7.044, 13.888], [-0.126, 4.042, 14.08], [1.892, 7.021, 14.107], [-2.238, 5.477, 13.432], [-0.155, 8.709, 14.069], [-4.465, 11.74, 14.463], [-6.6, 8.596, 14.385], [-2.222, 3.197, 14.804], [-6.344, 6.148, 14.985], [-0.4, 6.42, 14.69], [-4.146, 9.161, 15.034], [-1.4, 9.521, 15.995], [-3.246, 6.256, 15.852], [0.691, 3.438, 16.185], [2.776, 6.468, 16.2], [-3.326, 3.984, 16.796], [-5.45, 10.146, 16.836], [-7.626, 7.101, 16.812], [-1.133, 7.042, 16.873], [-3.322, 8.549, 17.386], [1.001, 5.413, 17.577], [-5.557, 5.423, 17.418], [-1.189, 2.356, 17.536], [-3.55, 11.065, 18.06], [0.726, 7.993, 18.12], [-5.715, 7.98, 18.02], [-1.426, 4.903, 18.048], [-1.853, 7.67, 19.146], [2.522, 4.584, 19.171], [-4.059, 4.573, 19.111], [0.335, 1.523, 19.146], [-2.297, 9.999, 19.848], [2.03, 6.94, 19.876], [-4.459, 6.942, 19.782], [-0.15, 3.868, 19.866], [0.054, 8.746, 20.51], [-4.275, 11.802, 20.453], [-2.131, 5.658, 20.442], [-6.451, 8.725, 20.454], [-4.095, 9.064, 21.113], [0.223, 6.012, 21.118], [-6.251, 6.026, 21.103], [-1.928, 2.936, 21.14], [-1.499, 9.505, 22.166], [2.872, 6.458, 22.168], [-3.654, 6.425, 22.13], [0.701, 3.391, 22.158], [-5.35, 10.244, 22.804], [-1.017, 7.173, 22.837], [-7.521, 7.179, 22.801], [-3.192, 4.099, 22.832], [-3.394, 8.406, 23.439], [0.973, 5.386, 23.457], [-5.548, 5.366, 23.439], [-1.197, 2.32, 23.476], [-3.577, 11.165, 24.115], [0.778, 8.074, 24.152], [-5.746, 8.096, 24.116], [-1.394, 5.01, 24.119], [-1.914, 7.597, 25.178], [2.446, 4.57, 25.188], [-4.087, 4.519, 25.18], [0.278, 1.486, 25.187], [-2.313, 9.986, 25.763], [2.021, 6.957, 25.85], [-4.456, 6.912, 25.779], [-0.147, 3.861, 25.804]]}}, {"contact_face": "(010)", "contact_strains_percent": [3.1, 3.0], "area_angstrom2": 106.4, "formula": "Ga50Pt55Sb48Si47", "electron_barrier_eV": 0.44, "hole_barrier_eV": 0.1, "interface_energy_J_per_m2": 0.71, "k_mesh": [4, 2, 1], "largest_force_eV_per_angstrom": 0.06, "relaxation_settled": true, "thickest_mixed_layer_angstrom": 1.4, "contact_atoms": 102, "contact_atoms_over_3.6_angstrom_from_the_semiconductors": 68, "structure_from_the_learned_potential": {"lattice_angstrom": [[0.0, 6.132, 0.0], [-17.344, 0.0, 0.0], [-2.7, -2.852, 41.349]], "species": ["Pt", "Pt", "Pt", "Pt", "Pt", "Pt", "Si", "Si", "Si", "Si", "Si", "Si", "Pt", "Pt", "Pt", "Si", "Pt", "Pt", "Si", "Ga", "Pt", "Ga", "Pt", "Ga", "Ga", "Sb", "Sb", "Ga", "Sb", "Sb", "Sb", "Sb", "Ga", "Ga", "Sb", "Ga", "Sb", "Ga", "Ga", "Ga", "Sb", "Ga", "Sb", "Sb", "Ga", "Sb", "Sb", "Sb", "Sb", "Sb", "Ga", "Ga", "Ga", "Ga", "Sb", "Sb", "Sb", "Sb", "Ga", "Ga", "Ga", "Ga", "Sb", "Sb", "Sb", "Sb", "Ga", "Ga", "Ga", "Ga", "Sb", "Sb", "Sb", "Sb", "Ga", "Ga", "Ga", "Ga", "Sb", "Sb", "Sb", "Sb", "Ga", "Ga", "Ga", "Ga", "Sb", "Sb", "Sb", "Sb", "Ga", "Ga", "Ga", "Ga", "Ga", "Sb", "Sb", "Sb", "Ga", "Ga", "Ga", "Sb", "Ga", "Ga", "Ga", "Sb", "Sb", "Sb", "Sb", "Ga", "Sb", "Ga", "Sb", "Ga", "Ga", "Sb", "Sb", "Ga", "Si", "Pt", "Si", "Pt", "Ga", "Si", "Pt", "Pt", "Pt", "Pt", "Si", "Pt", "Si", "Si", "Si", "Si", "Si", "Pt", "Pt", "Pt", "Pt", "Pt", "Si", "Si", "Si", "Pt", "Pt", "Pt", "Pt", "Pt", "Pt", "Si", "Si", "Si", "Pt", "Pt", "Pt", "Si", "Si", "Si", "Si", "Si", "Si", "Pt", "Pt", "Pt", "Si", "Si", "Si", "Pt", "Pt", "Pt", "Pt", "Pt", "Pt", "Si", "Si", "Si", "Pt", "Pt", "Pt", "Si", "Si", "Si", "Si", "Si", "Si", "Pt", "Pt", "Pt", "Si", "Si", "Si", "Pt", "Pt", "Pt", "Pt", "Pt", "Pt", "Si", "Si", "Si"], "cartesian_positions_angstrom": [[-11.785, 0.041, -15.62], [-5.98, 0.159, -15.596], [-8.831, 5.575, -15.552], [-14.617, 5.512, -15.599], [-0.193, 0.088, -15.548], [-3.019, 5.595, -15.466], [-4.88, 4.029, -15.423], [-13.697, 1.656, -15.46], [-16.531, 3.962, -15.411], [-1.97, 1.772, -15.406], [-10.616, 3.978, -15.344], [-8.0, 1.749, -15.324], [-11.906, 2.522, -14.086], [-6.087, 2.547, -14.024], [-14.752, 3.208, -13.996], [-12.882, 4.723, -13.922], [-3.103, 3.227, -13.868], [-0.236, 2.583, -13.78], [-1.194, 4.821, -13.703], [-6.932, 4.926, -13.665], [-8.926, 3.315, -13.649], [-4.28, 0.906, -13.655], [-3.064, 5.498, -12.248], [-17.305, 0.094, -12.14], [-9.093, 5.421, -12.12], [-10.569, 1.608, -12.017], [-15.075, 1.6, -11.98], [-12.89, 6.127, -11.965], [-7.246, 1.503, -11.939], [-2.095, 1.793, -11.808], [-4.381, 4.719, -10.044], [-17.339, 4.712, -9.823], [-6.505, 3.041, -9.788], [-15.194, 3.12, -9.775], [-12.956, 4.582, -9.775], [-10.806, 2.997, -9.696], [-8.687, 4.566, -9.636], [-2.225, 3.254, -9.587], [-4.336, 6.075, -7.692], [-17.322, 6.149, -7.6], [-15.163, 1.556, -7.605], [-13.025, 6.098, -7.601], [-6.469, 1.535, -7.588], [-2.173, 1.522, -7.578], [-8.657, 0.041, -7.549], [-10.864, 1.487, -7.545], [-13.008, 4.599, -5.42], [-8.672, 4.599, -5.42], [-4.336, 4.599, -5.42], [0.0, 4.599, -5.42], [-10.84, 3.066, -5.42], [-6.504, 3.066, -5.42], [-2.168, 3.066, -5.42], [-15.176, 3.066, -5.42], [-10.84, 1.533, -3.252], [-6.504, 1.533, -3.252], [-2.168, 1.533, -3.252], [-15.176, 1.533, -3.252], [-8.672, 0.0, -3.252], [-4.336, 0.0, -3.252], [0.0, 0.0, -3.252], [-13.008, 0.0, -3.252], [-8.672, 4.599, -1.084], [-4.336, 4.599, -1.084], [0.0, 4.599, -1.084], [-13.008, 4.599, -1.084], [-6.504, 3.066, -1.084], [-2.168, 3.066, -1.084], [-15.176, 3.066, -1.084], [-10.84, 3.066, -1.084], [-6.504, 1.533, 1.084], [-2.168, 1.533, 1.084], [-15.176, 1.533, 1.084], [-10.84, 1.533, 1.084], [-4.336, 0.0, 1.084], [0.0, 0.0, 1.084], [-13.008, 0.0, 1.084], [-8.672, 0.0, 1.084], [-4.336, 4.599, 3.252], [0.0, 4.599, 3.252], [-13.008, 4.599, 3.252], [-8.672, 4.599, 3.252], [-2.168, 3.066, 3.252], [-15.176, 3.066, 3.252], [-10.84, 3.066, 3.252], [-6.504, 3.066, 3.252], [-2.168, 1.533, 5.42], [-15.176, 1.533, 5.42], [-10.84, 1.533, 5.42], [-6.504, 1.533, 5.42], [0.0, 0.0, 5.42], [-13.008, 0.0, 5.42], [-8.672, 0.0, 5.42], [-4.336, 0.0, 5.42], [-15.172, 3.111, 7.556], [-12.99, 4.575, 7.572], [-4.35, 4.585, 7.59], [-8.684, 4.584, 7.586], [-2.172, 3.077, 7.611], [-10.819, 3.027, 7.605], [-6.539, 3.048, 7.605], [-0.009, 4.654, 7.635], [-17.339, 0.236, 9.709], [-4.386, 0.033, 9.714], [-12.997, 6.09, 9.732], [-10.817, 1.426, 9.73], [-15.08, 1.646, 9.742], [-6.561, 1.504, 9.762], [-2.25, 1.644, 9.852], [-8.654, 5.941, 9.871], [-16.797, 5.029, 11.932], [-14.92, 3.131, 11.983], [-4.802, 4.875, 12.009], [-11.158, 2.649, 12.044], [-2.666, 3.11, 12.12], [-8.696, 4.167, 12.068], [-12.763, 4.82, 12.094], [-6.449, 2.582, 12.241], [-1.196, 4.196, 13.751], [-5.789, 0.588, 13.801], [-3.836, 1.898, 13.857], [-11.678, 0.504, 13.808], [-9.575, 1.877, 13.857], [-15.55, 1.913, 13.939], [-14.629, 5.819, 13.902], [-0.138, 0.357, 14.059], [-3.038, 5.74, 14.087], [-8.652, 5.724, 14.139], [-10.632, 5.011, 15.298], [-0.085, 2.802, 15.379], [-4.943, 5.045, 15.444], [-13.387, 1.102, 15.379], [-7.541, 1.176, 15.454], [-1.91, 1.096, 15.56], [-16.258, 5.002, 15.518], [-5.746, 2.762, 15.623], [-2.976, 3.361, 15.681], [-11.522, 2.737, 15.566], [-14.483, 3.341, 15.68], [-8.663, 3.379, 15.704], [-12.575, 4.12, 17.162], [-1.07, 4.151, 17.214], [-6.862, 4.15, 17.228], [0.02, 0.335, 17.193], [-5.816, 0.32, 17.324], [-11.562, 0.289, 17.192], [-14.392, 5.791, 17.223], [-2.912, 5.806, 17.303], [-8.69, 5.857, 17.167], [-15.491, 1.925, 17.284], [-4.021, 1.955, 17.313], [-9.795, 1.978, 17.236], [-11.629, 2.723, 18.973], [-0.073, 2.717, 18.934], [-5.912, 2.73, 19.02], [-16.331, 5.035, 18.931], [-4.8, 5.02, 18.997], [-10.552, 5.063, 18.928], [-13.41, 1.068, 18.948], [-1.882, 1.079, 18.983], [-7.722, 1.065, 18.95], [-14.51, 3.391, 18.965], [-2.984, 3.388, 18.998], [-8.772, 3.409, 18.965], [-12.626, 4.146, 20.694], [-1.05, 4.136, 20.683], [-6.891, 4.158, 20.726], [0.044, 0.32, 20.669], [-5.782, 0.322, 20.716], [-11.536, 0.318, 20.698], [-14.422, 5.788, 20.684], [-2.86, 5.785, 20.715], [-8.672, 5.808, 20.726], [-15.488, 1.971, 20.691], [-3.962, 1.962, 20.713], [-9.73, 1.998, 20.725], [-11.651, 2.719, 22.415], [-0.069, 2.704, 22.405], [-5.877, 2.731, 22.423], [-16.313, 5.012, 22.4], [-4.786, 5.04, 22.434], [-10.552, 5.033, 22.449], [-13.452, 1.039, 22.462], [-1.878, 1.074, 22.43], [-7.676, 1.076, 22.472], [-14.515, 3.385, 22.437], [-2.972, 3.394, 22.428], [-8.752, 3.409, 22.484], [-12.621, 4.127, 24.214], [-1.077, 4.114, 24.179], [-6.813, 4.156, 24.21], [0.0, 0.25, 24.075], [-5.736, 0.327, 24.169], [-11.569, 0.295, 24.133], [-14.433, 5.807, 24.239], [-2.868, 5.806, 24.161], [-8.654, 5.871, 24.222], [-15.54, 1.917, 24.116], [-3.945, 1.977, 24.154], [-9.784, 1.973, 24.19]]}, "structure_relaxed_in_r2scan": {"lattice_angstrom": [[0.0, 6.132, 0.0], [-17.344, 0.0, 0.0], [-2.72, -2.81, 41.336]], "species": ["Pt", "Pt", "Pt", "Pt", "Pt", "Pt", "Si", "Si", "Si", "Si", "Si", "Si", "Pt", "Pt", "Pt", "Si", "Pt", "Pt", "Si", "Ga", "Pt", "Ga", "Pt", "Ga", "Ga", "Sb", "Sb", "Ga", "Sb", "Sb", "Sb", "Sb", "Ga", "Ga", "Sb", "Ga", "Sb", "Ga", "Ga", "Ga", "Sb", "Ga", "Sb", "Sb", "Ga", "Sb", "Sb", "Sb", "Sb", "Sb", "Ga", "Ga", "Ga", "Ga", "Sb", "Sb", "Sb", "Sb", "Ga", "Ga", "Ga", "Ga", "Sb", "Sb", "Sb", "Sb", "Ga", "Ga", "Ga", "Ga", "Sb", "Sb", "Sb", "Sb", "Ga", "Ga", "Ga", "Ga", "Sb", "Sb", "Sb", "Sb", "Ga", "Ga", "Ga", "Ga", "Sb", "Sb", "Sb", "Sb", "Ga", "Ga", "Ga", "Ga", "Ga", "Sb", "Sb", "Sb", "Ga", "Ga", "Ga", "Sb", "Ga", "Ga", "Ga", "Sb", "Sb", "Sb", "Sb", "Ga", "Sb", "Ga", "Sb", "Ga", "Ga", "Sb", "Sb", "Ga", "Si", "Pt", "Si", "Pt", "Ga", "Si", "Pt", "Pt", "Pt", "Pt", "Si", "Pt", "Si", "Si", "Si", "Si", "Si", "Pt", "Pt", "Pt", "Pt", "Pt", "Si", "Si", "Si", "Pt", "Pt", "Pt", "Pt", "Pt", "Pt", "Si", "Si", "Si", "Pt", "Pt", "Pt", "Si", "Si", "Si", "Si", "Si", "Si", "Pt", "Pt", "Pt", "Si", "Si", "Si", "Pt", "Pt", "Pt", "Pt", "Pt", "Pt", "Si", "Si", "Si", "Pt", "Pt", "Pt", "Si", "Si", "Si", "Si", "Si", "Si", "Pt", "Pt", "Pt", "Si", "Si", "Si", "Pt", "Pt", "Pt", "Pt", "Pt", "Pt", "Si", "Si", "Si"], "cartesian_positions_angstrom": [[-11.777, 0.036, -15.618], [-5.964, 0.099, -15.547], [-8.832, 5.502, -15.525], [-14.628, 5.471, -15.582], [-0.202, 0.056, -15.523], [-3.024, 5.59, -15.475], [-4.87, 4.014, -15.355], [-13.67, 1.614, -15.45], [-16.547, 3.963, -15.322], [-1.956, 1.762, -15.4], [-10.694, 3.976, -15.292], [-7.954, 1.677, -15.315], [-11.927, 2.488, -13.999], [-6.081, 2.498, -14.007], [-14.752, 3.141, -13.998], [-12.894, 4.703, -13.918], [-3.05, 3.23, -13.884], [-0.207, 2.586, -13.656], [-1.195, 4.822, -13.67], [-6.97, 4.833, -13.675], [-8.945, 3.201, -13.66], [-4.225, 0.933, -13.676], [-3.088, 5.486, -12.247], [-17.382, 0.086, -12.064], [-9.04, 5.368, -12.111], [-10.509, 1.532, -11.989], [-15.125, 1.544, -11.988], [-12.924, 6.129, -12.018], [-7.275, 1.537, -11.905], [-2.148, 1.791, -11.76], [-4.393, 4.736, -10.037], [-17.312, 4.728, -9.778], [-6.5, 3.055, -9.756], [-15.167, 3.132, -9.816], [-12.927, 4.599, -9.8], [-10.792, 2.979, -9.703], [-8.681, 4.547, -9.612], [-2.216, 3.301, -9.58], [-4.347, 6.076, -7.683], [-17.312, 6.192, -7.572], [-15.145, 1.577, -7.622], [-13.022, 6.092, -7.602], [-6.469, 1.535, -7.581], [-2.181, 1.538, -7.586], [-8.66, 0.047, -7.543], [-10.867, 1.489, -7.546], [-13.008, 4.599, -5.42], [-8.672, 4.599, -5.42], [-4.336, 4.599, -5.42], [0.0, 4.599, -5.42], [-10.84, 3.066, -5.42], [-6.504, 3.066, -5.42], [-2.168, 3.066, -5.42], [-15.176, 3.066, -5.42], [-10.84, 1.533, -3.252], [-6.504, 1.533, -3.252], [-2.168, 1.533, -3.252], [-15.176, 1.533, -3.252], [-8.672, 0.0, -3.252], [-4.336, 0.0, -3.252], [0.0, 0.0, -3.252], [-13.008, 0.0, -3.252], [-8.672, 4.599, -1.084], [-4.336, 4.599, -1.084], [0.0, 4.599, -1.084], [-13.008, 4.599, -1.084], [-6.504, 3.066, -1.084], [-2.168, 3.066, -1.084], [-15.176, 3.066, -1.084], [-10.84, 3.066, -1.084], [-6.504, 1.533, 1.084], [-2.168, 1.533, 1.084], [-15.176, 1.533, 1.084], [-10.84, 1.533, 1.084], [-4.336, 0.0, 1.084], [0.0, 0.0, 1.084], [-13.008, 0.0, 1.084], [-8.672, 0.0, 1.084], [-4.336, 4.599, 3.252], [0.0, 4.599, 3.252], [-13.008, 4.599, 3.252], [-8.672, 4.599, 3.252], [-2.168, 3.066, 3.252], [-15.176, 3.066, 3.252], [-10.84, 3.066, 3.252], [-6.504, 3.066, 3.252], [-2.168, 1.533, 5.42], [-15.176, 1.533, 5.42], [-10.84, 1.533, 5.42], [-6.504, 1.533, 5.42], [0.0, 0.0, 5.42], [-13.008, 0.0, 5.42], [-8.672, 0.0, 5.42], [-4.336, 0.0, 5.42], [-15.177, 3.121, 7.556], [-12.991, 4.576, 7.571], [-4.37, 4.58, 7.582], [-8.697, 4.58, 7.587], [-2.184, 3.1, 7.589], [-10.823, 3.018, 7.614], [-6.562, 3.036, 7.609], [-0.013, 4.667, 7.63], [-17.352, 0.298, 9.674], [-4.395, 0.033, 9.692], [-13.003, 6.1, 9.716], [-10.822, 1.432, 9.772], [-15.064, 1.672, 9.76], [-6.582, 1.465, 9.76], [-2.276, 1.677, 9.829], [-8.687, 5.892, 9.907], [-16.887, 4.985, 11.834], [-14.962, 3.197, 12.002], [-4.841, 4.854, 11.958], [-11.415, 2.539, 12.139], [-2.727, 3.103, 12.102], [-8.71, 4.027, 12.116], [-12.747, 4.857, 12.073], [-6.431, 2.515, 12.242], [-1.22, 4.155, 13.729], [-5.764, 0.517, 13.82], [-3.845, 1.882, 13.846], [-11.704, 0.498, 13.805], [-9.551, 1.859, 13.747], [-15.554, 1.906, 13.924], [-14.588, 5.837, 13.919], [-0.127, 0.31, 14.001], [-3.016, 5.744, 14.063], [-8.633, 5.737, 14.089], [-10.584, 4.99, 15.215], [-0.079, 2.787, 15.337], [-4.89, 5.008, 15.408], [-13.394, 1.155, 15.371], [-7.556, 1.175, 15.415], [-1.898, 1.079, 15.554], [-16.243, 4.985, 15.46], [-5.72, 2.759, 15.542], [-2.963, 3.341, 15.694], [-11.467, 2.749, 15.493], [-14.467, 3.337, 15.702], [-8.625, 3.382, 15.643], [-12.539, 4.133, 17.096], [-1.065, 4.133, 17.179], [-6.86, 4.146, 17.168], [0.07, 0.301, 17.111], [-5.771, 0.299, 17.213], [-11.513, 0.286, 17.077], [-14.358, 5.805, 17.23], [-2.877, 5.806, 17.351], [-8.645, 5.868, 17.21], [-15.488, 1.93, 17.281], [-4.004, 1.967, 17.328], [-9.753, 2.009, 17.198], [-11.636, 2.741, 18.894], [-0.071, 2.728, 18.897], [-5.898, 2.74, 18.932], [-16.292, 5.054, 18.888], [-4.78, 5.039, 18.939], [-10.527, 5.089, 18.866], [-13.358, 1.039, 18.941], [-1.853, 1.062, 19.012], [-7.683, 1.062, 18.96], [-14.531, 3.364, 18.994], [-2.978, 3.374, 19.059], [-8.776, 3.404, 19.018], [-12.627, 4.105, 20.665], [-1.077, 4.101, 20.692], [-6.894, 4.147, 20.669], [0.054, 0.281, 20.617], [-5.791, 0.31, 20.638], [-11.514, 0.301, 20.65], [-14.387, 5.799, 20.707], [-2.859, 5.815, 20.78], [-8.659, 5.826, 20.771], [-15.512, 1.973, 20.703], [-3.983, 1.974, 20.745], [-9.754, 2.0, 20.729], [-11.656, 2.728, 22.428], [-0.073, 2.699, 22.424], [-5.9, 2.761, 22.366], [-16.287, 5.02, 22.372], [-4.765, 5.065, 22.401], [-10.53, 5.063, 22.437], [-13.418, 1.029, 22.466], [-1.87, 1.056, 22.487], [-7.66, 1.061, 22.51], [-14.524, 3.368, 22.451], [-2.976, 3.39, 22.484], [-8.787, 3.388, 22.503], [-12.634, 4.123, 24.235], [-1.09, 4.127, 24.197], [-6.832, 4.156, 24.185], [0.038, 0.214, 24.044], [-5.72, 0.322, 24.119], [-11.534, 0.264, 24.144], [-14.391, 5.846, 24.248], [-2.849, 5.856, 24.279], [-8.644, 5.877, 24.282], [-15.548, 1.932, 24.131], [-3.968, 1.996, 24.178], [-9.769, 1.97, 24.211]]}}], "notes_on_the_results": {"notes": ["at electron barriers under 0.20 eV the Fermi level is inside r²SCAN's own conduction band, whose electrons may hold the barrier up", "the search could add or remove atoms at the chemical potentials given, as if from a reservoir, and the interface energy includes what that gained; had the two crystals been their only source, with pure elements left over, the same cells would give 0.95 J/m², or less if those elements reacted in turn", "the calculated gap is 0.2 to 0.4 eV narrower than the measured one"]}, "run_times": ["structure search with the learned potential PET-MAD, 4 runs (138 to 200 atoms): 793 to 1,470 s each on 16 vCPUs (AMD EPYC).", "r²SCAN relaxation in our DFT code, 2 runs (196 to 200 atoms): 187 to 287 s each on 60 vCPUs (AMD EPYC, Intel Xeon).", "r²SCAN single point in our DFT code (196 atoms): 862 s on 60 vCPUs (Intel Xeon).", "r²SCAN relaxation in our DFT code, 2 runs (138 to 168 atoms): 373 to 644 s each on 16 vCPUs (AMD EPYC, Intel Xeon).", "r²SCAN single point in our DFT code (138 atoms): 103 s on 16 vCPUs (AMD EPYC).", "r²SCAN single point in our DFT code, 2 runs (168 to 200 atoms): 167 to 175 s each on 60 vCPUs (AMD EPYC)."]}